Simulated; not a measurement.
{"material": "amorphous C₈₂Si₁₈ at 2.303 g/cm³", "nominal_atomic_percent": {"C": 82.0, "Si": 18.0}, "how_its_cells_were_made": "Learned potentials (NEPs) cooled 6 melts of about 100 atoms (starting temperature 3900 to 4500 K) at 140 to 160 K/ps, at the stated density. Of several coolings of each, the amorphous one of lowest energy was annealed by the learned potential PET-MAD. The amorphous ones were 5 from NEP89. VASP, in r²SCAN+rVV10 without spin, then relaxed each glass's atoms at 0 K. Springs hindered gas molecules from forming while it was hot. The density is an input. So fast a quench leaves far more dangling bonds than a real film has, and the composition may really crystallise or unmix.", "remarks": ["Some of these results are doubtful; see the notes after them."], "cell": "Number 4 of 5. One cell's values scatter about the glass's.", "atoms_in_the_cell": {"C": 82, "Si": 18}, "structure": {"method": "A learned potential's quench, last relaxed in r²SCAN+rVV10 by our DFT code.", "cubic_cell_side_angstrom": 10.243, "positions_angstrom": {"C": [[4.13, 7.75, 0.54], [3.77, 5.31, 1.86], [0.52, 5.35, 9.73], [4.89, 7.29, 2.86], [4.5, 4.55, 2.99], [5.22, 5.25, 4.09], [7.76, 0.26, 5.45], [7.02, 6.22, 6.64], [8.92, 3.75, 2.43], [7.94, 6.58, 7.64], [7.43, 1.12, 8.2], [4.12, 1.39, 4.88], [2.7, 4.96, 0.84], [8.03, 9.37, 1.01], [4.36, 10.1, 8.97], [8.7, 1.28, 7.53], [4.28, 2.92, 8.83], [6.18, 9.33, 3.41], [9.74, 6.19, 9.15], [9.79, 1.94, 8.24], [3.92, 6.78, 1.88], [9.43, 1.95, 5.23], [1.52, 1.73, 9.97], [6.42, 1.69, 7.45], [3.68, 2.62, 10.22], [9.56, 3.38, 8.59], [0.5, 4.14, 5.23], [7.98, 9.51, 9.86], [4.71, 8.92, 1.33], [4.34, 2.1, 2.25], [4.53, 3.12, 3.25], [1.59, 5.86, 0.32], [5.76, 3.19, 5.42], [5.74, 7.55, 5.03], [0.23, 2.85, 5.66], [6.69, 8.53, 7.05], [6.04, 4.53, 10.04], [7.38, 0.27, 1.6], [2.59, 3.67, 0.28], [3.74, 1.32, 6.29], [1.96, 8.75, 3.78], [0.35, 3.96, 9.45], [2.58, 9.84, 4.36], [1.41, 3.17, 9.97], [6.88, 3.65, 0.64], [8.47, 8.39, 9.07], [3.07, 4.9, 7.13], [6.91, 9.45, 5.82], [5.97, 4.54, 5.12], [8.74, 1.06, 6.17], [8.78, 5.63, 8.24], [8.04, 4.28, 1.42], [6.25, 7.3, 6.31], [9.52, 7.53, 9.61], [6.27, 2.39, 0.68], [5.26, 6.67, 4.06], [3.56, 0.52, 3.87], [4.08, 10.12, 1.29], [4.87, 2.55, 4.52], [0.79, 6.35, 3.36], [5.37, 8.54, 2.53], [7.81, 7.96, 7.93], [8.6, 4.21, 7.92], [6.91, 1.1, 0.53], [3.95, 0.8, 2.49], [7.3, 0.5, 9.52], [4.79, 2.42, 0.9], [8.85, 1.74, 3.97], [1.36, 7.15, 6.43], [6.61, 2.78, 6.55], [2.8, 1.38, 10.13], [0.13, 7.96, 0.43], [9.03, 2.36, 2.7], [6.18, 8.88, 4.74], [5.09, 4.19, 9.06], [3.41, 0.06, 10.2], [7.51, 3.9, 6.87], [6.96, 4.96, 6.1], [1.37, 7.29, 0.71], [7.85, 0.66, 4.07], [7.06, 0.13, 3.05], [4.92, 7.15, 9.48]], "Si": [[9.16, 7.17, 3.37], [1.62, 5.39, 6.23], [3.05, 3.1, 7.4], [9.98, 4.86, 3.68], [1.07, 1.94, 7.07], [0.1, 0.66, 9.61], [6.37, 6.31, 10.23], [2.54, 8.57, 9.86], [4.93, 8.56, 8.18], [9.23, 1.06, 1.4], [2.07, 7.4, 2.47], [0.93, 7.59, 4.77], [2.54, 8.27, 7.41], [7.96, 6.13, 1.57], [2.32, 0.08, 6.26], [4.73, 1.29, 7.92], [4.18, 5.63, 8.39], [9.63, 8.96, 1.83]]}}, "density": {"method": "It's an input.", "g_per_cm3": 2.3}, "pressure": {"method": "The static pressure at that density, in r²SCAN+rVV10 by our DFT code.", "known_error": "It was within 1.5 GPa of VASP's in 19 films. It depends on the quench, and isn't a prediction of a deposited film's stress.", "gpa": -2.8}, "thermal_conductivity": {"method": "Calculated by the harmonic theory of Allen and Feldman, in r²SCAN+rVV10 without spin, by our plane-wave PAW DFT code. That relaxed the cell's atoms again at its volume, to 0.003 eV/Å, and found its force constants by perturbation theory, at 500 eV and the k-point (¼, ¼, ¼). They were interpolated to 4×4×4 wavevectors. The long-ranged forces of the Born charges are left out in this cell, where the filled and empty levels at that k-point, which may be a defect's, lie within 0.5 eV, and the levels there are smeared by 0.05 eV. A mode's diffusivity sums its couplings to the others by the heat flux, and we gave that sum's delta function a Gaussian's standard deviation of 2.3 meV, which is four spacings of the lower half of the modes. The modes have Bose–Einstein statistics, and the structure is frozen at every temperature. Anharmonicity, the long free paths of sound waves, any electrons' heat and a film's interfaces are left out.", "known_error": "It failed its check, and can read far too low. For 17 films of silicon nitride, silicon and carbon at room temperature, it gave a median 0.7 of the measured value, and 0.4 to 1.0 for eight in ten. It told them apart no better than one constant does. Hydrogenated silicon came out at a third of the measured value, and a bulk diamond-like carbon at under a tenth. Three carbon films read 0.8 to 1.5 at room temperature, and 0.4 to 0.9 at 100 K.", "cautions": ["Some of these results are doubtful; see the notes after them."], "at_300_k_w_per_m_k": 1.38, "along_x_y_and_z_at_300_k_w_per_m_k": [1.11, 1.59, 1.43], "by_temperature_w_per_m_k": {"100 K": 0.455, "150 K": 0.748, "200 K": 1.0, "250 K": 1.21, "300 K": 1.38, "400 K": 1.62, "500 K": 1.78, "600 K": 1.88}, "notes_on_the_results": {"cautions": ["In this cell, halving or doubling the Gaussian changes the value at 100 K by 11%."]}}, "notes_on_the_results": {"remarks": ["1 of the 6 melts ended with crystallites or stacked layers, and is left out."]}, "run_times": ["r²SCAN+rVV10 relaxation, perturbation theory and Allen–Feldman sums in our DFT code (100 atoms): 388 s on 16 vCPUs (AMD EPYC)."]}